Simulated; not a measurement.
{"material": "amorphous Si₆₂Ca₃₈ oxynitride with 9% N", "family": "silicate glasses and oxynitrides", "design": {"base": "Si", "second": "Ca", "second_percent": 38, "third": null, "third_percent": 0, "fourth": null, "fourth_percent": 0, "nitrogen": 9}, "nominal_atomic_percent": {"Ca": 14.9, "N": 5.47, "O": 55.32, "Si": 24.31}, "method": "One cell of this glass, which learned potentials quenched from the melt and DFT then relaxed. One cell's values scatter about the glass's. Springs kept the hot anions from pairing. So fast a quench leaves more disorder than a real glass has, and the composition may really crystallise or unmix. VASP then calculated the cells in r²SCAN+rVV10 at one k-point, without spin. A cell counts as relaxed if no force is over 0.15 eV/Å. A learned potential proposes how the ions follow a strain or a field, and directions in which it slides are pinned. That can leave one cell's modulus a fifth too high. The moduli are Voigt's averages, an upper bound. Neighbours are counted within 1.32 times the cation's usual distance to its three nearest anions, and their means are over the cations. The mean bond length averages each kind of bond's median. The formation energy is from the elements' crystals and molecules, whose runs had their own cutoff and k-meshes, with no correction. The electrons' responses are plain r²SCAN's. The spectrum is of independent electrons on a finer mesh, with the empty bands raised by HSE06's shift. Tauc's line is fitted where α is 30,000 to 200,000 per cm, and no gap is given where it ends well below the cells' lowest transitions. The index is at 633 nm, from ε∞ in a finite field, with that spectrum's dispersion.", "check_against_measurements": {"summary": "Against measurements on dense films and bulk glasses of oxides and oxynitrides, this method's mean error, and its root-mean-square error in a change, were: density 1% low and 5% (45 cases); Young's modulus 18% low and 21% (29 cases); index 1% high and 3% (34 cases); dielectric constant κ 3% low and 37% (76 cases); Tauc gap 13% low and 23% (31 cases, and 1 with no value). Over amorphous materials of all sorts, they were 1% high and 2% for 50 bond lengths, and 1% high and 13% for 53 coordination numbers. No formation energy or thermal conductivity was compared.", "properties": {"density": {"bar": "met", "least_change_taken_as_resolved": "12%"}, "Young's modulus": {"bar": "missed, with an error in a change of 21% (23% among films), against a bar of 11% and 64% for predicting no change", "least_change_taken_as_resolved": "26%"}, "refractive index": {"bar": "missed, with an error in a change of 4.1% among films, against a bar of 3.5% and 19% for predicting no change", "least_change_taken_as_resolved": "7%"}, "dielectric constant κ": {"bar": "missed, with an error in a change of 37% (45% among films), against a bar of 15% and 90% for predicting no change", "least_change_taken_as_resolved": "45%"}, "Tauc gap": {"bar": "missed, with an error in a change of 23%, against a bar of 9% and 39% for predicting no change", "least_change_taken_as_resolved": "26%"}, "mean bond length": {"bar": "missed, with an error in a change of 2.7% among films, against a bar of 2% and 22% for predicting no change", "least_change_taken_as_resolved": "4%"}, "mean coordination number": {"bar": "missed, with an error in a change of 13% (15% among films), against a bar of 10% and 69% for predicting no change", "least_change_taken_as_resolved": "17%"}}}, "atoms_in_the_cell": {"Ca": 15, "N": 4, "O": 55, "Si": 23}, "density_g_per_cm3": 2.817, "youngs_modulus_gpa": 82.587, "mean_coordination": 5.026, "mean_bond_length_angstrom": 2.052, "formation_energy_ev_per_atom": -3.022, "static_dielectric_constant": 8.481, "refractive_index": 1.65, "tauc_gap_ev": 6.101, "bulk_modulus_gpa": 65.171, "shear_modulus_gpa": 32.04, "electronic_dielectric_constant": 2.679, "hse06_gap_between_levels_at_gamma_ev": 5.299, "failures": [], "structure_from_the_learned_potential": {"cubic_cell_side_angstrom": 10.963, "positions_angstrom": {"Ca": [[1.183, 9.322, 10.276], [9.907, 1.979, 6.838], [8.607, 9.845, 4.193], [8.969, 6.057, 6.352], [4.908, 5.917, 1.314], [6.97, 9.523, 7.645], [7.509, 3.812, 0.703], [5.638, 2.431, 6.328], [9.218, 7.671, 10.23], [4.543, 1.678, 2.91], [8.197, 0.378, 0.937], [5.649, 6.005, 8.633], [0.073, 6.498, 3.263], [1.55, 7.374, 6.766], [10.433, 2.365, 3.226]], "N": [[4.123, 5.927, 3.934], [1.04, 2.994, 10.922], [2.055, 1.686, 2.318], [7.753, 0.505, 9.547]], "O": [[8.913, 6.029, 4.009], [7.517, 1.915, 7.27], [8.806, 9.446, 1.807], [4.153, 0.407, 5.186], [6.97, 5.533, 2.081], [6.526, 10.087, 5.459], [9.766, 4.715, 10.383], [10.858, 4.513, 1.911], [3.716, 2.411, 0.201], [3.955, 7.991, 2.429], [7.197, 8.556, 9.768], [10.569, 7.957, 8.216], [8.019, 5.888, 8.769], [2.097, 4.376, 6.667], [5.093, 8.001, 7.633], [5.14, 10.336, 3.155], [3.094, 10.263, 1.529], [10.924, 3.196, 5.314], [0.436, 10.419, 1.589], [1.245, 2.559, 8.258], [5.564, 2.156, 9.114], [5.087, 7.17, 10.539], [4.35, 8.616, 4.914], [3.052, 4.173, 1.922], [10.345, 0.419, 4.872], [3.451, 2.033, 7.001], [4.205, 3.589, 4.329], [5.026, 4.774, 6.591], [10.888, 7.906, 0.956], [9.915, 9.931, 10.224], [5.678, 9.365, 0.937], [1.753, 10.409, 3.847], [7.828, 3.32, 9.457], [1.607, 0.408, 6.188], [9.468, 2.529, 0.916], [6.641, 5.074, 4.693], [3.537, 3.815, 8.892], [10.54, 8.733, 3.51], [4.742, 9.629, 9.59], [6.543, 2.065, 1.772], [5.425, 4.368, 10.614], [8.707, 8.421, 6.356], [3.773, 10.328, 7.406], [0.161, 5.887, 5.785], [1.705, 0.456, 9.895], [8.198, 3.558, 3.269], [6.288, 1.983, 4.34], [2.024, 7.47, 4.429], [2.552, 8.304, 8.597], [10.27, 1.455, 9.232], [9.522, 10.474, 7.675], [9.613, 4.15, 7.632], [0.325, 9.215, 6.073], [1.647, 4.63, 4.097], [8.486, 0.978, 3.164]], "Si": [[8.871, 4.521, 8.977], [7.37, 2.109, 3.195], [2.341, 2.777, 1.072], [0.857, 4.471, 5.559], [3.52, 7.555, 3.99], [3.979, 8.957, 8.306], [5.068, 4.958, 5.019], [7.208, 1.909, 8.85], [5.746, 8.632, 10.418], [4.445, 9.477, 1.951], [10.525, 3.719, 0.567], [4.59, 3.154, 9.99], [0.689, 10.512, 5.094], [2.582, 3.241, 7.714], [9.348, 0.073, 9.248], [3.118, 4.554, 3.52], [10.371, 9.09, 1.948], [7.73, 5.152, 3.448], [10.012, 8.981, 7.115], [5.111, 10.055, 4.789], [0.881, 1.766, 9.664], [1.788, 0.024, 2.305], [3.158, 0.503, 6.491]]}}, "structure_relaxed_by_dft": {"cubic_cell_side_angstrom": 10.878, "positions_angstrom": {"Ca": [[1.202, 9.238, 10.189], [9.933, 1.813, 6.763], [8.467, 9.826, 4.276], [8.773, 5.975, 6.223], [4.831, 5.861, 1.258], [6.956, 9.51, 7.641], [7.457, 3.743, 0.649], [5.568, 2.285, 6.322], [9.201, 7.498, 10.251], [4.486, 1.682, 2.915], [7.696, 0.034, 1.012], [5.607, 5.934, 8.533], [0.109, 6.49, 3.232], [1.524, 7.205, 6.793], [10.351, 2.217, 3.148]], "N": [[4.104, 5.906, 3.918], [1.056, 3.043, 10.806], [2.063, 1.766, 2.315], [7.669, 0.462, 9.587]], "O": [[8.836, 6.109, 3.87], [7.477, 1.723, 7.217], [8.765, 9.268, 1.996], [4.098, 0.437, 5.079], [6.906, 5.51, 1.978], [6.475, 10.089, 5.485], [9.699, 4.754, 10.226], [10.843, 4.685, 1.816], [3.711, 2.403, 0.198], [3.902, 7.97, 2.396], [7.216, 8.443, 9.755], [10.521, 7.85, 8.307], [7.929, 5.814, 8.6], [2.003, 4.396, 6.63], [5.096, 7.942, 7.551], [5.193, 10.257, 3.122], [3.137, 10.284, 1.458], [10.832, 3.111, 5.211], [0.422, 10.489, 1.601], [1.169, 2.498, 8.165], [5.512, 2.116, 8.995], [4.979, 7.153, 10.433], [4.359, 8.565, 4.884], [3.031, 4.227, 1.87], [10.219, 0.334, 4.839], [3.31, 2.011, 6.844], [4.162, 3.566, 4.276], [5.023, 4.675, 6.546], [0.058, 7.897, 1.178], [9.822, 9.786, 10.303], [5.688, 9.327, 0.912], [1.851, 10.334, 3.758], [7.789, 3.261, 9.338], [1.507, 0.222, 6.046], [9.433, 2.633, 0.939], [6.626, 5.099, 4.631], [3.468, 3.757, 8.788], [10.65, 8.979, 3.671], [4.806, 9.61, 9.453], [6.434, 2.058, 1.744], [5.391, 4.358, 10.454], [8.612, 8.31, 6.413], [3.779, 10.282, 7.287], [0.065, 5.845, 5.691], [1.712, 0.463, 9.864], [8.148, 3.565, 3.205], [6.253, 2.031, 4.32], [2.006, 7.451, 4.43], [2.566, 8.271, 8.538], [10.17, 1.415, 9.258], [9.463, 10.325, 7.752], [9.544, 4.063, 7.486], [0.296, 9.005, 6.094], [1.615, 4.625, 4.053], [8.369, 0.938, 3.072]], "Si": [[8.809, 4.467, 8.828], [7.308, 2.124, 3.144], [2.341, 2.828, 1.043], [0.778, 4.43, 5.485], [3.503, 7.525, 3.974], [3.985, 8.924, 8.196], [5.058, 4.903, 4.973], [7.165, 1.831, 8.793], [5.729, 8.561, 10.31], [4.435, 9.438, 1.923], [10.474, 3.804, 0.542], [4.55, 3.124, 9.87], [0.57, 10.145, 4.854], [2.496, 3.205, 7.616], [9.272, 0.033, 9.326], [3.085, 4.554, 3.485], [10.368, 9.15, 2.038], [7.68, 5.166, 3.347], [9.942, 8.837, 7.17], [5.083, 10.013, 4.765], [0.864, 1.764, 9.622], [1.834, 0.11, 2.267], [3.027, 0.463, 6.348]]}}, "run_times": ["melt and quench on the learned potential PET-MAD-S 1.6 (with VASP's single points, to correct its pressure), 6 runs (97 to 102 atoms): 5,430 to 7,553 s each on 4 vCPUs (AMD EPYC).", "r²SCAN+rVV10 relaxation in VASP, 6 runs (97 to 102 atoms): 264 to 732 s each on 16 vCPUs (AMD EPYC, Intel Xeon).", "r²SCAN response to a field in VASP, 4 runs (97 to 102 atoms): 1,170 to 1,928 s each on 16 vCPUs (AMD EPYC, Intel Xeon).", "r²SCAN+rVV10 force constants in VASP, 4 runs (97 to 102 atoms): 440 to 842 s each on 16 vCPUs (AMD EPYC, Intel Xeon).", "r²SCAN+rVV10 elastic constants in VASP, 6 runs (97 to 102 atoms): 867 to 1,200 s each on 16 vCPUs (AMD EPYC, Intel Xeon).", "HSE06 levels in VASP, 4 runs (97 to 102 atoms): 160 to 276 s each on 16 vCPUs (AMD EPYC, Intel Xeon).", "r²SCAN optical spectrum in VASP, 4 runs (97 to 102 atoms): 776 to 939 s each on 16 vCPUs (AMD EPYC)."]}